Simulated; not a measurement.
{"formula": "Rb2HfBrCl5", "space_group": "I4mm", "property": "orbital make-up of the electronic states", "method": {"name": "r²SCAN+rVV10, with Löwdin's projections of the states", "program": "our DFT code", "known_error": "In our tests on 61 crystals, our DFT code and VASP agreed within 0.05 eV on a centre and 1 point on a share nine times in ten, but another choice of orbitals often changes a share by 10 to 60% of itself, and typically moves a centre by 0.1 eV, or by 0.3 for an early metal's d and 0.7 for a metal's p."}, "notes": ["Our DFT code projects the states on free atoms' orbitals, made orthogonal by Löwdin's method, and our own script averages over energy, so counts and shares are approximate.", "A shell's centre is the mean energy of the middle 80% of its filled states, over all its element's atoms, and its marks are the means around their 10% and 90% points. Its count includes its share of the bonds, so a formally empty shell has one too.", "Energies are from the valence-band top, and states are counted down to −17 eV. A shell may have gaps between its marks, so its centre is a mean and needn't be a level. Weight in a distant band can pull a mark far out, and the centre too.", "The shares of the highest filled and the lowest empty state are means over any states that are degenerate with them. Those within 0.3 eV can differ, since a flatter band nearby can outweigh that state.", "The rest of the states lies in shells that aren't named, such as most elements' outer s, or in no orbital, as between the atoms. Most metals' empty p shells aren't projected on, so their neighbours' counts and shares take in part of that weight.", "These states are calculated without spin–orbit coupling, which would split Br 4p, Hf 5d and Rb 4p.", "The remaining notes are on the crystal's structure and ground state.", "The gap of a halide in r²SCAN+rVV10 is typically 25 to 35% too narrow, by our tests.", "With spin–orbit coupling a gap in r²SCAN+rVV10 is usually too narrow, so it needn't be nearer the real one than the gap without."], "values": {"filled_shells": {"Rb 4p": {"electrons_per_atom": 6.0, "centre_eV": -8.92, "lower_mark_eV": -9.0, "upper_mark_eV": -8.9}, "Hf 5d": {"electrons_per_atom": 2.5, "centre_eV": null, "lower_mark_eV": null, "upper_mark_eV": -2.0}, "Br 4p": {"electrons_per_atom": 5.5, "centre_eV": -1.03, "lower_mark_eV": -2.6, "upper_mark_eV": -0.2}, "Cl 3p": {"electrons_per_atom": 5.5, "centre_eV": -1.74, "lower_mark_eV": -3.0, "upper_mark_eV": -0.6}}, "shares_within_0.3_eV_of_the_valence_band_top_percent": {"Br 4p": 59, "Cl 3p": 40, "the rest": 1}, "shares_within_0.3_eV_of_the_conduction_band_bottom_percent": {"Hf 5d": 75, "Cl 3p": 13, "Br 4p": 3, "the rest": 9}, "shares_of_the_highest_filled_state_percent": {"Br 4p": 61, "Cl 3p": 39, "the rest": 1}, "shares_of_the_lowest_empty_state_percent": {"Hf 5d": 74, "Cl 3p": 13, "Br 4p": 4, "the rest": 9}}, "structure": {"cell": {"a": 7.145, "c": 10.189}, "sites": [["Rb", "4b", 0, 0.5, 0], ["Hf", "2a", 0, 0, 0.2483], ["Br", "2a", 0, 0, 0.5051], ["Cl", "2a", 0, 0, 0.0083], ["Cl", "8c", 0.242, 0.242, 0.2512]], "relaxed_in": "r²SCAN+rVV10", "starting_structure": "a calculated one from the Alexandria database"}, "ground_state": {"method": "r²SCAN+rVV10", "program": "our DFT code", "energy_above_hull_meV_per_atom": 3, "magnetic_order": "none"}, "notes_on_the_results": {"notes": ["Part of Hf 5d lies far down, among the s bands, which pull its lower mark down to −13.8 eV, and can pull its centre too, which comes out at −3.75 eV, so neither is given as a value.", "The highest energy at which Rb 4p holds most of the states is −8.85 eV, and the next band begins 4.85 eV above that."]}, "run_times": {"this_property": ["Our DFT code, r²SCAN+rVV10 single point with density of states (9 atoms, 5×5×5 k-mesh, 11×11×11 k-mesh for the density of states): 52 s on 16 vCPUs (Intel Xeon)."]}}